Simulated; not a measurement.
{"formula": "CaLa14Mg", "space_group": "P4/mmm", "property": "relaxed structure and formation energy", "method": {"name": "r²SCAN", "program": "dft", "known_error": "On alloys and other crystals with few anions or none in our tests, it missed measured formation enthalpies by 0.05 eV per atom and volumes by 1.5% on average. Its competing phases and elements may have used any of our builds. Put on one zero, their energies agreed within 0.13 meV per atom in nine of ten, but about one magnetic run in fifty ended in another state."}, "notes": ["The hull is built from a list of measured and predicted phases of these elements, in the same method. Most of those were relaxed by a learned potential and then loosely by DFT, which in a few left the potential's cell as it was.", "The states at the Fermi level are averaged over about 0.1 eV.", "A label such as La1 counts that element's sites, in the structure's order.", "The formation energy is relative to fcc Ca, double hcp La and hcp Mg.", "Our list of phases has no other structure of this formula, so none was compared."], "caution": "Some of these results are doubtful; see the notes after them.", "structure": {"cell": {"a": 7.505, "c": 10.752}, "sites": [["Ca", "1a", 0, 0, 0], ["La", "1b", 0, 0, 0.5], ["La", "1d", 0.5, 0.5, 0.5], ["La", "2e", 0, 0.5, 0.5], ["La", "2f", 0, 0.5, 0], ["La", "8r", 0.2556, 0.2556, 0.252], ["Mg", "1c", 0.5, 0.5, 0]], "relaxed_in": "r²SCAN", "before_relaxation": {"source": "a calculated one from the Alexandria database", "space_group": "P4/mmm", "cell": {"a": 7.417, "c": 10.493}, "sites": [["Ca", "1a", 0, 0, 0], ["La", "1b", 0, 0, 0.5], ["La", "1d", 0.5, 0.5, 0.5], ["La", "2e", 0, 0.5, 0.5], ["La", "2f", 0, 0.5, 0], ["La", "8r", 0.2564, 0.2564, 0.2507], ["Mg", "1c", 0.5, 0.5, 0]]}}, "values": {"formation_energy_eV_per_atom": -0.003, "energy_above_hull_meV_per_atom": 17, "cohesive_energy_eV_per_atom": 3.68, "band_gap_eV": 0.0, "states_at_fermi_level_per_eV_per_atom": 0.85, "unenhanced_sommerfeld_coefficient_mJ_per_K2_per_mol_of_atoms": 2.0, "density_g_per_cm3": 5.51, "volume_Å3_per_atom": 37.85, "magnetic_order": "antiferromagnetic", "kind_of_order_is_decided_in_this_method": true, "net_moment_μB_per_formula_unit": 0.0, "dimensions_of_bonding": 3, "is_polar": false, "nearest_neighbours_Å": {"La–La": 3.67, "Ca–La": 3.75, "La–Mg": 3.75}, "neighbours": {"Ca": "12 La (4 at 3.75 and 8 at 3.83 Å) [cuboctahedron]", "La1": "12 La (4 at 3.75 and 8 at 3.80 Å) [cuboctahedron]", "La2": "12 La (8 at 3.72 and 4 at 3.75 Å) [cuboctahedron]", "La3": "12 La (4 at 3.75 and 8 at 3.76 Å) [cuboctahedron]", "La4": "2 Ca at 3.75 Å, 2 Mg at 3.75 Å and 8 La at 3.79 Å [cuboctahedron]", "La5": "10 La at 3.67 to 3.84 Å, 1 Mg at 3.75 Å and 1 Ca at 3.83 Å [cuboctahedron]", "Mg": "12 La at 3.75 Å [cuboctahedron]"}, "energy_above_that_mixture_meV_per_atom": 17}, "notes_on_the_results": {"notes": ["DFT reaches this structure both by itself and after a learned potential has taken the relaxation's first steps. No distortion of lower symmetry was looked for, except any that an order of spins or orbitals brings, so the crystal may be unstable against one.", "Only some starts reach its moments, and DFT often gives such a metal moments that the real one lacks, so this one's may not be real."]}, "run_times": {"relaxation_and_ground_state": ["The learned potential PET-MAD, first guess at the structure, which DFT may not use (16 atoms): 11 s on 4 vCPUs (AMD EPYC).", "r²SCAN single point, 12 runs (16 atoms): from 22 s (64 k-points, light settings) to 2.0 min (64 k-points, spin-polarised, light settings) on 4 vCPUs (AMD EPYC), summing to 16 min.", "r²SCAN single point, 12 runs (spin-polarised, light settings): from 21 s (16 atoms, 64 k-points) to 2.3 min (64 atoms, 16 k-points) on 16 vCPUs (AMD EPYC), summing to 9.4 min.", "r²SCAN relaxation, 10 runs: from 14 s (16 atoms, 64 k-points, 2 steps) to 3.1 min (32 atoms, 196 k-points, spin-polarised, 2 steps) on 16 vCPUs, summing to 12 min.", "r²SCAN single point with band energies (32 atoms, 196 k-points, bands at 64 k-points, spin-polarised): 5.3 min on 16 vCPUs (AMD EPYC).", "Together these used 8.3 vCPU-hours."]}}